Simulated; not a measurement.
{"formula": "GdCu3(OH)6Cl3", "space_group": "P-3m1", "property": "magnetic ground state among collinear orders", "method": {"name": "r²SCAN", "program": "dft", "known_error": "On compounds whose moments are Gd's in our tests, it told rightly whether a magnet has a net moment or is an antiferromagnet in 74 of 88, and gave a net moment to 14 of the 68 antiferromagnets. Its competing phases and elements may have used any of our builds. Put on one zero, their energies agreed within 0.13 meV per atom in nine of ten, but about one magnetic run in fifty ended in another state."}, "notes": ["The moments are spins alone, and a site's is that within a sphere whose radius is about 0.4 of its atom's shortest bond."], "caution": "Some of these results are doubtful; see the notes after them.", "structure": {"cell": {"a": 6.812, "c": 5.592}, "sites": [["Gd", "1a", 0, 0, 0], ["Cu", "3e", 0.5, 0, 0], ["O", "6i", 0.1935, 0.8065, 0.1312], ["H", "6i", 0.2097, 0.7903, 0.3024], ["Cl", "1b", 0, 0, 0.5], ["Cl", "2d", "1/3", "2/3", 0.6278]], "relaxed_in": "r²SCAN", "starting_structure": "a calculated one from the Open Quantum Materials Database"}, "values": {"magnetic_order": "antiferromagnetic", "kind_of_order_is_decided_in_this_method": false, "net_moment_μB_per_formula_unit": 0.0, "site_moments_μB": {"Gd": [6.89, -6.89], "Cu": [0.68, -0.68], "O": [0.06, -0.06, 0.0]}, "list_of_orders": [{"order": "spins opposed in 2/3 of the Cu–Cu pairs at 3.40 Å, none at 5.60 Å, 2/3 at 5.89 Å and 1/3 of the Cu–Gd pairs at 3.40 Å", "energy_meV_per_magnetic_atom": -8.5}, {"order": "the ground state's order (spins opposed in 2/3 of the Cu–Cu pairs at 3.40 Å, all at 5.60 Å, 1/3 at 5.89 Å and 1/3 of the Cu–Gd pairs at 3.40 Å)", "energy_meV_per_magnetic_atom": -8.5}, {"order": "spins opposed in 2/3 of the Cu–Cu pairs at 3.40 Å, none at 5.60 Å, 1/3 at 5.89 Å and 1/3 of the Cu–Gd pairs at 3.40 Å", "energy_meV_per_magnetic_atom": -8.3}, {"order": "parallel spins", "energy_meV_per_magnetic_atom": 0}, {"order": "Cu opposed to Gd (spins opposed in none of the Cu–Cu pairs at 3.40 Å, none at 5.60 Å, none at 5.89 Å and all of the Cu–Gd pairs at 3.40 Å)", "energy_meV_per_magnetic_atom": 0.7}]}, "ground_state": {"method": "r²SCAN", "program": "dft", "energy_above_hull_meV_per_atom": 0}, "notes_on_the_results": {"notes": ["By their coarse meshes of k-points, the list's energies can be several meV off.", "The magnetic order is undecided, since the lowest states are too close to rank with confidence. One of them has a net moment of 6.0 μB per formula unit, and the values are for another. Cu spins are opposed in 2/3 of the Cu–Cu pairs at 3.41 Å. Gd spins are opposed in all of the Gd–Gd pairs at 5.59 Å and in 2/3 at 6.81 Å.", "This is the lowest state found from nine collinear starts. The list's distances and energies, per Gd or Cu atom, are from rougher runs with fewer k-points, on the structure relaxed from parallel spins. With the two compared states relaxed and with the full k-points, this state lies 10.0 meV per Gd or Cu atom below parallel spins. The order that is lowest in the list ends 0.8 meV per Gd or Cu atom above this one. The list leaves out further states, from −8.3 up.", "In its magnetic order, a distortion shifts atoms by up to 0.04 Å, which is averaged out in the structure that is given.", "Without a U, the gap in r²SCAN of a compound with moments on an open d shell can be several times too narrow."]}}